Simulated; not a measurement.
{"formula": "Cs2Se3", "space_group": "Cmc2_1", "property": "Bader charges", "method": {"name": "r²SCAN+rVV10, with Bader's analysis of the density", "program": "our DFT code", "known_error": "In our tests on over 100 crystals, our DFT code's and VASP's mean charges of an element differed by 0.01 e in the median, and by about 0.3 e at most, in perchlorates, where our DFT code's match a calculation with all the electrons."}, "notes": ["Sites are numbered by element in the order of the structure's list, and are given only where an element's atoms differ by 0.05 e or more.", "A Bader charge is not an oxidation state: in a salt it's usually smaller, and in an alloy it also counts how the atoms share the space.", "Our own script averages the atoms' charges, and gives any maximum of the density on a bond between two like atoms of a non-metal or metalloid to those atoms."], "caution": "The crystal's structure or ground state is in some doubt; see the notes after the results.", "values": {"mean_charges_e": {"Cs": 0.78, "Se": -0.52}, "charges_of_unlike_sites_e": {"Se1": -0.18, "Se2": -0.69}, "mean_basin_volumes_Å3": {"Cs": 38.8, "Se": 35.8}}, "structure": {"cell": {"a": 7.907, "b": 11.497, "c": 8.147}, "sites": [["Cs", "4a", 0, 0.076, 0], ["Cs", "4a", 0, 0.4052, 0.2213], ["Se", "4a", 0, 0.2877, 0.6777], ["Se", "8b", 0.2375, 0.3328, 0.8463]], "relaxed_in": "r²SCAN+rVV10", "starting_structure": "a measured one from the Crystallography Open Database"}, "ground_state": {"method": "r²SCAN+rVV10", "program": "our DFT code", "energy_above_hull_meV_per_atom": 0, "magnetic_order": "none"}, "notes_on_the_results": {"notes": ["The remaining notes are on the crystal's structure and ground state.", "At its size, the gap in r²SCAN+rVV10 is typically 20 to 40% too narrow, by our tests, and can be under half the real one."]}, "run_times": {"this_property": ["Our DFT code, r²SCAN+rVV10 single point with Bader charges (10 atoms, 128 k-points): 43 s on 4 vCPUs (AMD EPYC)."]}}